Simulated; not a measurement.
{"defect": "interstitial H", "place": "2.4 Å into the Al₀.₂₅Ga₀.₇₅N from interface 2, the N face, (000-1), of Al₀.₂₅Ga₀.₇₅N under Al₂O₃", "stack": "Al₂O₃ on Al₀.₂₅Ga₀.₇₅N(0001)", "series": ["interstitial H in a stack of Al₂O₃ on Al₀.₂₅Ga₀.₇₅N(0001), by its depth at interface 2, the N face, (000-1), of Al₀.₂₅Ga₀.₇₅N under Al₂O₃"], "model": "The clean cell has 285 atoms and is 11.5 × 11.5 Å in the plane. It repeats 13 Å of Al₀.₂₅Ga₀.₇₅N and 11 Å of amorphous Al₂O₃, with no vacuum. The cell is a periodic stack of 13 Å of Al₀.₂₅Ga₀.₇₅N(0001), at GaN's r²SCAN lattice in the plane, and 11 Å of amorphous Al₂O₃, of about 3.2 g/cm³. The alloy's Al atoms lie at random, while its band edges are those of an ordered crystal. The channel's two faces have 12 N–Al, 10 Ga–O, 4 Al–O, 3 N–H and 1 Ga–H bonds. The film has just enough oxygen to close every shell. The learned potentials NEP89 and PET-MAD melted the film and cooled it over about 110 ps, with restraints that kept the faces' chosen bonds, the layers and a small dipole, and hindered its crystallising. It was chosen from several such quenches for a clean gap and a weak field in the channel, in r²SCAN, as Al₂O₃ on GaN(0001), whose elements were then changed. r²SCAN made and undid 24 defects in it, to let it settle, and relaxed its atoms and its period. A real interface has many local structures, and this is only one model. The disorder of so small a cell leaves a built-in field of about 0.6 V/nm in the film, in HSE06, which shifts its levels with depth. The Al₂O₃ has partly ordered, following the crystal, with its O in five planes, so it is no true glass, though its band edges are taken as the glass's.", "method": "Plane-wave PAW DFT in our DFT code, with waves that fade out about a cutoff of 510 eV and end at 561, the one k-point (¼, ¼, ¼) and 0.01 eV of Gaussian smearing. The meta-GGA r²SCAN and the screened hybrid HSE06 each relaxed all the atoms, at a fixed lattice. The learned potential PET-MAD, which knows no charge, relaxed 70 starts near this site and proposed 32 forms. Rough neutral single points, and then the relaxed states' orbitals, suggested which charges could be stable with the Fermi level between about -0.2 and 4.0 eV on HSE06's scale below. No charge past ±4 was tried, nor past ±2 in a cell that differs from the clean one only by an O atom or an added H. r²SCAN relaxed the likeliest forms, and some that were built by rule, with the charge +1, 0 or −1. In each charge that it held, it also relaxed any new form among the lowest two that another learned potential found from those forms and 32 or more distortions. That search had two rounds, whose starts and forms are counted together, repeats included. The second had more and other distortions, and handed up to twice as many forms to r²SCAN. HSE06 relaxed the lowest of them and further starts, with the charge +1, 0 or −1. Each charge's lowest state was then solved again, in every functional, with a free spin and a search for lower electronic states. A charge counts only if it stays at the defect. Its periodic images are removed by this study's own solution of Komsa and Pasquarello's model, with a Gaussian charge and a fitted dipole between layers of calculated permittivity, lined up at the far atoms. As a check, HSE06 relaxed each state again in a cell of twice the area, without that search. A layer's band edges are calculated apart, in the same functional on a k-mesh, and lined up by the potential at its inner atoms. They are the bulk material's, and lack a thin layer's confinement, though a monolayer's are those of the lone sheet. A crystal's have r²SCAN's shift from spin–orbit coupling, which nothing else has, and a glass's lie in the tails of its bands. No energy has vibrations or temperature.", "known_errors": "Against 10 measured levels of dangling bonds at Si and SiC under SiO₂, HSE06 was 0.58 eV off on average (28% of the gap). That failed our check, as it did no better between like cases than predicting no change. On Si its +1/0 levels were on average 0.31 eV too low (28%), and its 0/−1 levels 0.13 eV too high (12%). On SiC those of a C adatom over a second-layer C, which may not be the measured centre, were 2.01 eV too high (62%). On the hollow site, which was tried afterwards, its +1/0 level was 0.43 eV too low (13%), and its 0/−1 level 0.92 eV too high (28%). Against 46 measured levels of main-group defects in bulk crystals, placed in the middle of such stacks' channels, HSE06 gave a value for 43, and was 0.13 eV off on average (7% of the gap). That missed our marks, but beat predicting no change between like cases. Against 24 measured levels of transition metals placed likewise, HSE06 was 0.18 eV off on average (13% of the gap). That passed our check. Against 9 measured levels in insulators, which are less surely assigned, HSE06 gave a value for 7, and was 0.54 eV off on average (8% of the insulator's calculated gap), mostly too low. That missed our marks, but beat predicting no change between like cases. Against 36 measured valence offsets at insulators, HSE06 was 0.73 eV off on average (36% of their size), mostly too low. That missed our marks, but beat predicting no change between like cases. HSE06's isotropic hyperfine couplings were a median of 22% from 9 measured ones. That missed our marks, but beat predicting no change between like cases. This stack's HSE06 barrier for holes from Al₀.₂₅Ga₀.₇₅N into amorphous Al₂O₃, at its (0001) face, is 0.77 eV (77%) under the median of 2 laboratories' measurements. This stack's HSE06 barrier for electrons from Al₀.₂₅Ga₀.₇₅N into amorphous Al₂O₃, at its (0001) face, is 0.64 eV (30%) under one laboratory's measurement. A 4×4 k-mesh moved r²SCAN's formation energies of seven defects by up to 0.03 eV (about 1%) in a stack on Si that is 12 Å wide, and a Si vacancy's by 0.18 eV (about 5%) in one of 11 Å. The search for forms had one round unless the method says two, and it can miss a lower one, above all in a glass. After one round, a harder search put some charge over 0.1 eV lower in r²SCAN in 18 of 70 random defects, by 0.55 eV on average (19% of those formation energies) and up to 1.3. After two, a third round did so in 8 of 50 others, by 0.47 eV on average (23% of those formation energies) and up to 1.0. A state with fewer than two unpaired electrons had our DFT code's light search for lower electronic states, and its standard one lowered none of 180 such states. In 139 defects, VASP's r²SCAN levels on the same structures differed by 0.02 eV on average (0.8% of the first layer's HSE06 gap).", "notes": ["At a level outside the gap of Al₀.₂₅Ga₀.₇₅N, one of the two charges would in time give its carrier to those bands. It stays at the defect here, since this thin cell's gap is wider or its own atoms hold it."], "conventions": "Edges, levels and orbitals count from each functional's own valence edge of Al₀.₂₅Ga₀.₇₅N, where that layer comes nearest to the defect. A formation energy has the Fermi level there, and exchanges atoms with H₂ molecules. Atoms keep their numbers in the clean stack. The near atoms' places count from the defect's centre, with z across the layers. Each is at its periodic image nearest that, so a bond may cross the cell's edge. An IAO charge is an atom's charge in our DFT code's intrinsic atomic orbitals. A distortion includes any shift of whole layers against each other, which so small a cell can exaggerate.", "band_edges_eV": {"HSE06": {"Al₀.₂₅Ga₀.₇₅N": {"valence": 0.0, "conduction": 3.71}, "amorphous Al₂O₃": {"valence": -1.04, "conduction": 4.4}}, "HISS": {"Al₀.₂₅Ga₀.₇₅N": {"valence": 0.0, "conduction": 4.6}, "amorphous Al₂O₃": {"valence": -1.26, "conduction": 5.24}}, "TASK": {"Al₀.₂₅Ga₀.₇₅N": {"valence": 0.0, "conduction": 3.67}, "amorphous Al₂O₃": {"valence": -0.85, "conduction": 5.27}}, "r²SCAN": {"Al₀.₂₅Ga₀.₇₅N": {"valence": 0.0, "conduction": 2.89}, "amorphous Al₂O₃": {"valence": -0.77, "conduction": 3.61}}, "G₀W₀ from HSE06, in the bulk crystal, on HSE06's scale, with no like correction to the defect's levels": {"known_error": "G₀W₀'s edges aren't shown to be better than the hybrids'. It has no vertex terms or vibrations, its gap of Si is 1.41 eV, or 26% over the 1.12 measured at room temperature, and a start from r²SCAN made seven crystals' gaps 6 to 15% narrower.", "Al₀.₂₅Ga₀.₇₅N": {"valence": -0.83, "conduction": 3.65}}}, "lowest held charges as the Fermi level rises through the gap of Al₀.₂₅Ga₀.₇₅N": {"HSE06": ["+1", "−1"], "HISS": ["+1", "−1"], "TASK": ["+1", "−1"], "r²SCAN": ["+1", "−1"]}, "charge_transition_levels": [{"charges": "+1/0", "eV": {"HSE06": 4.61, "HISS": 5.27, "TASK": 4.25, "r²SCAN": 3.88}, "against Al₀.₂₅Ga₀.₇₅N": {"over the conduction edge": ["HSE06", "HISS", "TASK", "r²SCAN"]}, "in_HSE06": {"both_charges_can_be_the_lowest": false, "mass_weighted_distortion_angstrom_root_u": 4.6, "note": "The two charges differ in their bonds, so the distortion and any relaxation energy include that rebonding, which may have a barrier.", "from the edges of Al₀.₂₅Ga₀.₇₅N, eV": {"over_valence": 4.61, "under_conduction": -0.9}, "from the edges of amorphous Al₂O₃, eV": {"over_valence": 5.65, "under_conduction": -0.21}, "at the fixed atoms of charge 0": {"vertical_level_eV": 0.06, "relaxation_energy_eV": 4.55}, "eV in a cell of twice the area": 4.57}}, {"charges": "+1/−1", "eV": {"HSE06": 3.26, "HISS": 3.78, "TASK": 2.82, "r²SCAN": 2.64}, "against Al₀.₂₅Ga₀.₇₅N": {"in the gap": ["HSE06", "HISS", "TASK", "r²SCAN"]}, "in_HSE06": {"both_charges_can_be_the_lowest": true, "mass_weighted_distortion_angstrom_root_u": 5.5, "note": "The two charges differ in their bonds, so the distortion and any relaxation energy include that rebonding, which may have a barrier.", "from the edges of Al₀.₂₅Ga₀.₇₅N, eV": {"over_valence": 3.26, "under_conduction": 0.45}, "from the edges of amorphous Al₂O₃, eV": {"over_valence": 4.29, "under_conduction": 1.14}, "eV in a cell of twice the area": 3.25}}, {"charges": "0/−1", "eV": {"HSE06": 1.91, "HISS": 2.28, "TASK": 1.38, "r²SCAN": 1.39}, "against Al₀.₂₅Ga₀.₇₅N": {"in the gap": ["HSE06", "HISS", "TASK", "r²SCAN"]}, "in_HSE06": {"both_charges_can_be_the_lowest": false, "mass_weighted_distortion_angstrom_root_u": 1.9, "note": "The two charges differ in their bonds, so the distortion and any relaxation energy include that rebonding, which may have a barrier.", "from the edges of Al₀.₂₅Ga₀.₇₅N, eV": {"over_valence": 1.91, "under_conduction": 1.81}, "from the edges of amorphous Al₂O₃, eV": {"over_valence": 2.94, "under_conduction": 2.5}, "at the fixed atoms of charge 0": {"vertical_level_eV": 3.25, "relaxation_energy_eV": 1.34}, "at the fixed atoms of charge −1": {"vertical_level_eV": 0.8, "relaxation_energy_eV": 1.1}, "eV in a cell of twice the area": 1.92}}], "U = E(q+1) + E(q−1) − 2E(q), in eV, by q": {"0": {"HSE06": -2.7, "HISS": -2.99, "TASK": -2.88, "r²SCAN": -2.48}}, "charge_states": [{"charge": "+1", "formation_energy_eV": {"HSE06": -1.69, "HISS": -2.21, "r²SCAN": -1.04}, "in_HSE06": {"net_spin_moment_mu_B": 0, "atoms": [{"atom": "H286", "bonds_angstrom": {"N7": 1.014}, "iao_charge": 0.26}, {"atom": "N7", "bonds_angstrom": {"H286": 1.014, "Al20": 1.906, "Ga21": 1.976, "Ga25": 1.984}, "bond_angles_degrees": [79.8, 80.5, 81.4, 114.5, 118.4, 119.2], "iao_charge": -0.86, "iao_charge_in_the_clean_stack": -0.92}, {"atom": "Al202", "bonds_angstrom": {"O219": 1.708, "O265": 1.772, "O243": 1.847, "O198": 1.866}, "bond_angles_degrees": [95.4, 95.6, 101.0, 117.3, 122.5, 122.5], "iao_charge": 1.33, "iao_charge_in_the_clean_stack": 1.25}], "new_bonds_angstrom": {"N7–H286": 1.01}, "broken_bonds_angstrom": {"N7–Al202": 2.97}, "largest_move_of_a_host_atom_angstrom": {"within 5 Å": 0.41, "beyond": 0.25}, "included_correction_for_periodic_images_eV": 0.08, "near_atoms_angstrom": {"H286": [-1.27, 1.12, -0.15], "Ga25": [0.58, 1.73, -0.88], "Al24": [1.38, -1.31, -0.72], "Al20": [-1.75, -0.69, -0.84], "N7": [-1.3, 1.14, -1.16], "N40": [0.51, 1.7, 1.11], "N35": [-1.73, -0.65, 1.1], "N39": [1.34, -1.34, 1.15], "N6": [-0.36, -1.89, -1.29], "N10": [1.83, 0.37, -1.46], "Ga52": [-1.26, 1.17, 1.81], "Al51": [-0.39, -1.86, 1.75], "Ga55": [1.84, 0.44, 1.76], "H168": [-0.34, -1.9, -2.32], "Ga21": [-2.66, 2.52, -0.81], "N36": [-2.59, 2.47, 1.15], "Ga28": [3.6, 0.97, -0.87], "O219": [0.07, 0.44, -3.83], "Al202": [-1.37, 1.33, -4.12], "O243": [-3.04, 0.68, -3.68], "O198": [-0.81, 3.05, -3.69], "O265": [-1.76, 1.69, -5.81]}}, "change of HSE06's formation energy in a cell of twice the area, eV": 0.04, "higher_forms_without_the_electronic_search": {"HSE06": [{"eV_higher": 0.13, "net_spin_moment_mu_B": 0, "new_bonds_angstrom": {"Ga25–O219": 2.18, "N40–H286": 1.01}, "broken_bonds_angstrom": {"Ga25–N40": 3.02}}], "r²SCAN": [{"eV_higher": 0.14, "net_spin_moment_mu_B": 0, "new_bonds_angstrom": {"Ga25–O219": 2.23, "N40–H286": 1.01}, "broken_bonds_angstrom": {"Ga25–N40": 3.0}}, {"eV_higher": 0.65, "net_spin_moment_mu_B": 0, "new_bonds_angstrom": {"N10–H286": 1.02, "Ga25–H286": 1.87}, "broken_bonds_angstrom": {"N10–Ga25": 2.72}}, {"eV_higher": 0.88, "net_spin_moment_mu_B": 0, "new_bonds_angstrom": {"N35–H286": 1.02, "Ga52–H286": 1.89}, "broken_bonds_angstrom": {"N35–Ga52": 2.67}}, {"eV_higher": 0.96, "net_spin_moment_mu_B": 0, "new_bonds_angstrom": {"N39–H286": 1.02, "Ga55–H286": 1.89}, "broken_bonds_angstrom": {"N39–Ga55": 2.42}}, {"eV_higher": 1.05, "net_spin_moment_mu_B": 0, "new_bonds_angstrom": {"N39–H286": 1.04}}]}}, {"charge": "0", "formation_energy_eV": {"HSE06": 2.92, "HISS": 3.06, "r²SCAN": 2.84}, "in_HSE06": {"net_spin_moment_mu_B": 1, "atoms": [{"atom": "H286", "bonds_angstrom": {}, "iao_charge": 0.04}], "largest_move_of_a_host_atom_angstrom": {"within 5 Å": 0.07, "beyond": 0.01}, "hirshfeld_spins": {"H286": 0.34, "N35": 0.07, "N40": 0.07, "N7": 0.06}, "hyperfine_couplings_MHz": [{"atom": "H286", "isotope": "H-1", "isotropic": 1154.2, "principal_values": [1150.6, 1154.9, 1157.1]}, {"atom": "N40", "isotope": "N-14", "isotropic": 17.2, "principal_values": [13.4, 13.5, 24.7]}, {"atom": "N35", "isotope": "N-14", "isotropic": 15.0, "principal_values": [11.1, 11.1, 22.7]}, {"atom": "Al24", "isotope": "Al-27", "isotropic": -18.4, "principal_values": [-20.5, -20.3, -14.3]}], "localised_orbitals": [{"eV": 0.34, "spin": "up", "filling": 1.0, "share_on_the_near_atoms": 0.76, "largest_shares": {"H286": 0.31, "N40": 0.09, "N35": 0.08, "N7": 0.07}}, {"eV": 2.95, "spin": "down", "filling": 0.0, "share_on_the_near_atoms": 0.83, "largest_shares": {"H286": 0.44}}], "included_correction_for_periodic_images_eV": 0.0, "near_atoms_angstrom": {"H286": [0.0, 0.0, 0.0], "Ga25": [0.45, 1.7, -0.96], "Al20": [-1.71, -0.56, -0.91], "Al24": [1.36, -1.29, -0.75], "N40": [0.5, 1.72, 1.08], "N35": [-1.75, -0.63, 1.06], "N39": [1.34, -1.35, 1.14], "N6": [-0.38, -1.89, -1.35], "N7": [-1.34, 1.18, -1.62], "N10": [1.85, 0.39, -1.5], "Ga52": [-1.27, 1.18, 1.7], "Al51": [-0.4, -1.84, 1.72], "Ga55": [1.84, 0.46, 1.73], "H168": [-0.35, -1.93, -2.37], "Ga21": [-2.59, 2.45, -0.87], "N36": [-2.59, 2.47, 1.1], "Ga28": [3.58, 0.99, -0.88]}}, "change of HSE06's formation energy in a cell of twice the area, eV": 0.0, "higher_forms_without_the_electronic_search": {"r²SCAN": [{"eV_higher": 0.05, "net_spin_moment_mu_B": 1, "new_bonds_angstrom": {"N40–H286": 1.06, "Ga56–H286": 1.78}, "broken_bonds_angstrom": {"N40–Ga56": 2.83}}, {"eV_higher": 0.09, "net_spin_moment_mu_B": 1, "new_bonds_angstrom": {"N10–H286": 1.06, "Ga25–H286": 1.77}, "broken_bonds_angstrom": {"N10–Ga25": 2.83}}]}}, {"charge": "−1", "formation_energy_eV": {"HSE06": 4.83, "HISS": 5.34, "r²SCAN": 4.24}, "in_HSE06": {"net_spin_moment_mu_B": 0, "atoms": [{"atom": "H286", "bonds_angstrom": {"Al24": 1.758, "Al20": 1.769, "Ga25": 1.869}, "bond_angles_degrees": [107.9, 108.3, 110.8], "iao_charge": -0.28}], "new_bonds_angstrom": {"Al20–H286": 1.77, "Al24–H286": 1.76, "Ga25–H286": 1.87}, "largest_move_of_a_host_atom_angstrom": {"within 5 Å": 0.23, "beyond": 0.05}, "localised_orbitals": [{"eV": 1.24, "spin": "both", "filling": 1.0, "share_on_the_near_atoms": 0.81, "largest_shares": {"H286": 0.34, "N7": 0.1, "N10": 0.07, "N6": 0.06}}], "included_correction_for_periodic_images_eV": 0.1, "near_atoms_angstrom": {"H286": [0.01, -0.07, -0.24], "Al20": [-1.57, -0.54, -0.89], "Al24": [1.25, -1.21, -0.74], "Ga25": [0.44, 1.61, -0.94], "N40": [0.5, 1.75, 1.1], "N35": [-1.77, -0.65, 1.1], "N39": [1.35, -1.36, 1.17], "Ga52": [-1.25, 1.16, 1.69], "N6": [-0.39, -1.99, -1.42], "N10": [1.91, 0.4, -1.54], "N7": [-1.37, 1.22, -1.69], "Ga55": [1.82, 0.45, 1.71], "Al51": [-0.4, -1.83, 1.71], "H168": [-0.38, -2.08, -2.43], "Ga21": [-2.59, 2.45, -0.88], "N36": [-2.58, 2.46, 1.09], "Ga28": [3.6, 0.99, -0.89]}}, "change of HSE06's formation energy in a cell of twice the area, eV": 0.01, "higher_forms_without_the_electronic_search": {"r²SCAN": [{"eV_higher": 0.2, "net_spin_moment_mu_B": 0, "new_bonds_angstrom": {"Al51–H286": 1.74, "Ga52–H286": 1.79, "Ga55–H286": 1.88}}, {"eV_higher": 0.3, "net_spin_moment_mu_B": 0, "new_bonds_angstrom": {"Al20–H286": 1.77, "Ga23–H286": 1.86, "Al27–H286": 1.77}}, {"eV_higher": 0.34, "net_spin_moment_mu_B": 0, "new_bonds_angstrom": {"Ga28–H286": 1.75, "Ga29–H286": 1.77}}]}}], "agreement_of_the_functionals": {"formation_energies_of_one_sign": "3 of 3"}, "run_times": ["r²SCAN relaxation in our DFT code, 28 runs (285 to 286 atoms): 55 to 861 s each on 16 vCPUs (AMD EPYC, AMD EPYC 9755, Intel Xeon).", "search of the defect's forms with the learned potential PET-MAD, 2 runs (286 atoms): 575 to 624 s each on 16 vCPUs (AMD EPYC).", "r²SCAN single point with a search for lower states in our DFT code, 4 runs (285 to 286 atoms): 111 to 487 s each on 16 vCPUs (AMD EPYC, Intel Xeon).", "r²SCAN rough single points on the proposed forms in our DFT code, 5 runs (286 atoms): 121 to 456 s each on 16 vCPUs (AMD EPYC, Intel Xeon).", "relaxations with a learned potential, and not DFT, 6 runs (286 atoms): 10 to 24 s each on one shared H100.", "HSE06 relaxation in our DFT code, 4 runs (285 to 286 atoms): 276 to 468 s each on 16 vCPUs (AMD EPYC).", "HSE06 single point with a search for lower states in our DFT code (285 atoms): 36 s on one H200.", "HSE06 relaxation in our DFT code, 2 runs (286 atoms): 435 to 1,048 s each on 32 vCPUs (AMD EPYC, Intel Xeon).", "HSE06 single point with a search for lower states in our DFT code, 6 runs (286 atoms): 36 to 43 s each on one H100.", "HISS single point with a search for lower states in our DFT code, 3 runs (286 atoms): 49 to 53 s each on one H100.", "HISS single point with a search for lower states in our DFT code (285 atoms): 59 s on one H200.", "TASK single point with a search for lower states in our DFT code, 3 runs (286 atoms): 12 to 16 s each on one H100.", "TASK single point with a search for lower states in our DFT code (285 atoms): 141 s on 16 vCPUs (AMD EPYC).", "r²SCAN relaxation in our DFT code (285 atoms): 11 s on one H100.", "HSE06 relaxation in our DFT code (570 atoms): 31 s on one H200.", "HSE06 relaxation in our DFT code, 3 runs (571 atoms): 37 to 62 s each on one H100."]}